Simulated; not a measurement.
{"capacitor": "A film of wurtzite AlN (0001), 8 cation planes thick, at the polar bulk's lattice, between SrO-ended SrIrO₃(001) electrodes", "model": "It's a periodic stack at 0 K, which starts as one domain with abrupt, coherent interfaces, though the search may move their outermost anions. One slab of the electrode joins the film's top to the next image's bottom, which shorts the capacitor. The cell's area is 74.9 Å², each plane has 9 of the film's cations, and the electrodes are strained onto it. Unless a change is named, the film starts stoichiometric, in whole bilayers. Polarisation is counted from the flat, layered form's, so it points to the metal-polar face.", "method": "Plane-wave PAW DFT in VASP 6.6.1 at 520 eV, with 3 irreducible k-points, Gaussian smearing of 0.15 eV and no spin. For each face the learned potential PET-MAD proposed structures, from a basin-hopping search of the registry and the outermost atoms' places, at one orientation of the electrode. Where it found several low ones, they were ranked by three DFT steps each, in a film of 6 cation planes whose middle was held as in the bulk. The whole stack's atoms and its third cell vector were then relaxed in r²SCAN+rVV10, with PET-MAD proposing the steps. Every other method is a single point on that structure. A barrier is the distance from the Fermi level to the film's band edge, extrapolated to its outermost cations along the straight line of the electrostatic potential at its middle's atoms, whose slope is the field. In a polar (001) fluorite that line is fitted with a tail from each face, which falls to 31% a plane, so its field is the one that the middle would have without the faces' distortions. r²SCAN+rVV10's edges are those of a crystal that repeats the film's middle, on a Γ-centred mesh and without spin–orbit coupling. Each other method's edges are those, moved by its difference from r²SCAN+rVV10 in the bulk. r²SCAN+rVV10, PBEsol, LDA and RPBE, whose gaps are too small, are each self-consistent in the whole stack, as is TASK, whose gap is wider. The values with HSE06's edges keep r²SCAN+rVV10's potential and Fermi level in the stack. The polarisation is the Berry phase of the crystal that repeats the middle, and the displacement field adds the electrons' response to the film's field, by PBEsol's optical permittivity. A layer's offset is null where it lacks a fifth or more of the bulk's anions. A contact is a pair within 1.2 times the sum of its covalent radii, and isn't a bond where anions lie between two metals.", "known_errors": "These ideal interfaces miss our marks against measured ones, which are rough, oxidised and full of defects. Our 52 barriers with HSE06's edges are a mean of 0.6 eV (28%) off, counting three that we couldn't calculate as wholly wrong, and their changes between electrodes 0.47 eV (94%), with 71% of signs right. In GaN the Fermi level always came out too near the valence band, by up to 1.2 eV. In our own tests, HSE06 in the whole stack differed from its edges alone by a mean of 0.15 eV, and by up to 0.7 (25%). An electrode twice as thick moved two stacks' barriers by up to 0.07 eV (3%), and Quantum ESPRESSO matched VASP's PBEsol barriers to a mean of 0.01 eV (under 1%). The barriers' changes on switching also miss our mark. Eight are a mean of 0.7 eV (130%) from measured ones, which is worse than guessing no change. SrRuO₃'s screening length on BaTiO₃ is 2.1 and 3.4 times two measured ones. An electrode twice as thick moved two stacks' changes by 0.05 eV (14 and 10%). Faces of nearly the same energy can have very different barriers, and the search can miss a lower one. Between HfO₂, Hf₀.₅Zr₀.₅O₂ and ZrO₂ on one electrode, beyond the usual shift between those films, 30% of the barriers differed by over 0.25 eV (14% of their mean), and the worst by 2.5 eV, which can reverse the change on switching. So such a difference may come from the face that was found, and not from the film or electrode.", "numerical_checks": "The relaxation took 12 DFT points, and left a largest force of 0.053 eV/Å. A single point with spin ended with moments of up to 1.03 µB, on Ir, and an energy 1.282 eV a cell lower. A finer k-mesh moves PBEsol's barriers by up to 0.009 eV (0.2% of its gap), and the voltage across the film from -2.749 to -2.739 V (by 0%). Spin moves r²SCAN+rVV10's barriers by up to 0.054 eV (1.1% of its gap), and the voltage across the film from -3.022 to -3.025 V (by 0%).", "doubts": ["Some of these results are doubtful; see the notes after them."], "the_film's_bulk": {"lattice": "stress-free", "atoms_in_its_cell": 4, "that_cell's_r²SCAN+rVV10_edges_A": [3.101, 3.101, 4.968], "angles_deg": [90.0, 90.0, 120.0], "gaps_eV": {"r²SCAN+rVV10": 4.93, "PBEsol": 4.22, "LDA": 4.32, "RPBE": 4.34, "TASK": 6.01, "HSE06": 5.67}, "the_polar_phase's_r²SCAN+rVV10_polarisation_across_the_film_uC_per_cm2": 135.2, "its_PBEsol_optical_permittivity": 4.7}, "the_electrodes": {"crystal": "cubic perovskite SrIrO₃", "face": "SrO-ended SrIrO₃(001)", "r²SCAN+rVV10_bulk_a_b_c_A": [3.96, 3.96, 3.96], "principal_strains_to_fit_the_film_percent": [-0.3, -4.1], "atomic_planes": 7, "atoms_in_its_first_plane": {"O": 5, "Sr": 5}}, "on_switching": {"about": "The downward state is the upward one inverted. Each polarity has its own lowest interfaces, so these include any change in their bonding or registry, which a real electrode may not follow. The effective screening length is ε₀ times the barrier's change over the displacement field's, and is negative where that bonding outweighs the imperfect screening.", "either_electrode": {"electron_barrier_with_the_polarisation_pointing_away_less_towards_it_eV": {"r²SCAN+rVV10": 3.02, "PBEsol": 2.75, "LDA": 2.77, "RPBE": 2.83, "TASK": 3.35, "the_methods_agree_in_sign": "yes", "PBEsol_on_a_finer_k-mesh": 2.74, "r²SCAN+rVV10_with_spin": 3.02}, "r²SCAN+rVV10_effective_screening_length_A": 0.113}}, "polarised_upwards": {"outcome": "It stays polar, with 93% of the bulk's polarisation across its middle.", "between_the_outermost_cation_planes_A": 17.19, "barriers_at_the_bottom_and_top_eV": {"HSE06's edges on r²SCAN+rVV10's line-up": {"for_electrons": [5.11, 2.09], "for_holes": [0.46, 3.48]}, "r²SCAN+rVV10": {"for_electrons": [5.02, 1.99], "for_holes": [-0.19, 2.83]}, "PBEsol": {"for_electrons": [4.34, 1.59], "for_holes": [-0.22, 2.53]}, "LDA": {"for_electrons": [4.43, 1.66], "for_holes": [-0.21, 2.56]}, "RPBE": {"for_electrons": [4.45, 1.62], "for_holes": [-0.21, 2.62]}, "TASK": {"for_electrons": [6.14, 2.79], "for_holes": [-0.23, 3.12]}, "PBEsol_on_a_finer_k-mesh": {"for_electrons": [4.33, 1.6], "for_holes": [-0.22, 2.52]}, "r²SCAN+rVV10_with_spin": {"for_electrons": [4.97, 1.94], "for_holes": [-0.14, 2.89]}}, "upward_field_in_the_film_MV_per_cm": {"r²SCAN+rVV10": -17.6, "PBEsol": -16.0, "LDA": -16.1, "RPBE": -16.5, "TASK": -19.5}, "r²SCAN+rVV10_in_the_middle": {"upward_polarisation_of_its_structure_at_no_field_uC_per_cm2": 125.6, "upward_displacement_field_uC_per_cm2": 118.3, "strain_across_the_film_percent": -0.8}, "r²SCAN+rVV10_cation_planes_from_the_bottom": {"height_A": [0.0, 2.46, 4.92, 7.39, 9.85, 12.31, 14.78, 17.19], "cations'_offset_above_their_layer's_anions_A": [0.52, 0.52, 0.54, 0.54, 0.54, 0.54, 0.54, 0.49], "that_offset_in_the_bulk_A": [0.59, 0.59, 0.59, 0.59, 0.59, 0.59, 0.59, 0.59], "states_at_the_Fermi_level_per_eV_and_cation": [0.027, 0.015, 0.0028, 0.00038, 5.5e-05, 1.1e-05, 3.1e-05, 0.00023], "cations'_mean_Bader_charge_e": [2.38, 2.4, 2.4, 2.4, 2.4, 2.4, 2.39, 2.39]}, "r²SCAN+rVV10_interfaces": {"bottom": {"outermost_cations_to_the_electrode's_first_plane_A": 2.96, "that_plane's_buckling_A": 0.54, "outermost_non-metals'_heights_beyond_those_cations_A": {"N": [0.45, 0.47, 0.47, 0.5, 0.51, 0.54, 0.57, 0.58, 0.58]}, "contacts_from_the_film_to_the_electrode": [{"pair": "N–Sr", "per_nm2": 16.0, "shortest_and_mean_A": [2.6, 2.8]}, {"pair": "Al–Sr", "per_nm2": 17.3, "shortest_and_mean_A": [2.97, 3.32]}], "Bader_charge_of_the_electrode's_nearer_half_e_per_nm2": 3.68, "outermost_non-metals'_mean_Bader_charges_e": {"N": -2.2}, "search": "PET-MAD relaxed 192 structures, and DFT tried 2. In J/m² over the chosen one they had 0.00, 0.12 in r²SCAN+rVV10, roughly, and 0.00, 0.24 on PET-MAD."}, "top": {"outermost_cations_to_the_electrode's_first_plane_A": 2.64, "that_plane's_buckling_A": 2.12, "outermost_non-metals'_heights_beyond_those_cations_A": {"N": [-0.76, -0.61, -0.58, -0.47, -0.46, -0.44, -0.4, -0.38, -0.34]}, "contacts_from_the_film_to_the_electrode": [{"pair": "Al–O", "per_nm2": 8.0, "shortest_and_mean_A": [1.7, 1.77]}, {"pair": "Al–Sr", "per_nm2": 10.7, "shortest_and_mean_A": [3.53, 3.62]}], "Bader_charge_of_the_electrode's_nearer_half_e_per_nm2": -6.13, "outermost_non-metals'_mean_Bader_charges_e": {"N": -2.39}, "search": "PET-MAD relaxed 192 structures, and DFT tried 4. In J/m² over the chosen one they had 0.00, 0.01, 0.27, 0.01 in r²SCAN+rVV10, roughly, and 0.00, 0.02, 0.03, 0.05 on PET-MAD."}}, "r²SCAN+rVV10_structure": {"formula": "N72Al72O50Sr20Ir15", "cell_A": [[0.0, 5.371, 0.0], [-13.953, 2.685, 0.0], [4.668, -2.686, 36.105]], "only_these_atoms_are_printed": "those from 0.7 Å inside the outermost cations' planes to 3.7 Å outside", "atoms_x_y_z_A": "O -8.54 2.02 -3.23; O -10.62 4.73 -3.21; O -5.30 4.71 -3.14; O -2.77 2.04 -3.11; O -13.93 7.43 -3.01; Sr -2.67 4.76 -2.83; Sr -11.02 7.38 -2.81; Sr -5.41 2.06 -2.80; Sr -8.12 4.67 -2.73; Sr -13.93 4.64 -2.70; N -12.39 3.56 -0.58; N -6.21 3.52 -0.58; N -1.54 0.86 -0.57; N -7.74 6.20 -0.54; N -9.30 3.58 -0.51; N -4.63 0.91 -0.50; N -3.11 3.61 -0.47; N 0.00 3.50 -0.47; N -10.85 6.30 -0.45; Al -13.94 8.00 -0.07; Al -7.76 2.63 -0.06; Al -6.16 5.32 -0.06; Al -12.36 5.33 0.00; Al -1.59 2.65 0.00; Al -9.32 5.37 0.03; Al -4.64 2.70 0.04; Al -10.85 2.72 0.06; Al -3.10 5.40 0.06; N -9.28 5.32 16.58; N -12.39 5.29 16.61; Al -10.84 6.21 16.63; N -4.65 2.69 16.72; N -6.22 5.41 16.73; N -3.09 5.43 16.75; N -1.48 2.70 16.79; Al -6.26 3.59 16.80; N -7.87 2.70 16.81; N -13.86 2.71 16.85; Al -3.06 3.61 16.87; Al -9.53 3.61 17.29; Al -12.19 3.55 17.30; Al -7.83 6.23 17.41; Al -13.82 6.25 17.44; Al -4.66 0.90 17.45; Al -1.50 0.91 17.52; O -10.81 3.75 18.64; O -8.09 6.09 19.09; O -13.44 6.16 19.12; O -4.81 1.00 19.14; O -1.69 0.91 19.22; Sr -6.33 5.15 20.49; Sr -9.32 2.12 20.54; Sr -12.00 4.92 20.55; Sr -0.82 4.67 20.71; Sr -3.36 1.86 20.77"}}, "notes_on_the_results": {"doubts": ["In this stack, the bottom electrode's planes 2 and 4, counted from the film, rearranged, with atoms up to 0.4 Å (rms) from its crystal's sites.", "In this stack, the top electrode's planes 1 and 4, counted from the film, rearranged, with atoms up to 1.4 Å (rms) from its crystal's sites.", "In this stack, in r²SCAN+rVV10 a band edge at a face is past the Fermi level, so carriers have spilled into the film. "]}, "run_times": ["r²SCAN+rVV10 relaxation of the film's bulk crystal in VASP (4 atoms): 126 s on 32 vCPUs (AMD EPYC).", "r²SCAN+rVV10, PBEsol, LDA, RPBE, TASK band edges of the film's bulk crystal in VASP (4 atoms): 22 s on 32 vCPUs (AMD EPYC).", "HSE06 band edges of the film's bulk crystal in VASP (4 atoms): 49 s on 32 vCPUs (AMD EPYC).", "r²SCAN+rVV10 Berry phases and PBEsol optical permittivity of the film's bulk crystal in VASP (4 atoms): 206 s on 32 vCPUs (Intel Xeon).", "r²SCAN+rVV10 relaxation of an electrode's bulk crystal in VASP (5 atoms): 329 s on 16 vCPUs (AMD EPYC).", "search for an interface's structure with the learned potential PET-MAD, 2 runs (157 atoms): 1,092 to 1,096 s each on 32 vCPUs (AMD EPYC).", "first relaxation of a capacitor with the learned potential PET-MAD, 6 runs (193 to 229 atoms): 18 to 31 s each on 8 vCPUs (AMD EPYC, Intel Xeon).", "r²SCAN+rVV10 relaxation of a capacitor in VASP, with steps from PET-MAD, 7 runs (193 to 229 atoms): 2,826 to 10,747 s each on 32 vCPUs (AMD EPYC, Intel Xeon).", "r²SCAN+rVV10 single point of a capacitor in VASP, with Bader charges by critic2 (229 atoms): 1,747 s on 32 vCPUs (AMD EPYC).", "PBEsol, LDA, RPBE single points of a capacitor in VASP (229 atoms): 2,680 s on 32 vCPUs (AMD EPYC).", "PBEsol single point of a capacitor in VASP (229 atoms): 1,912 s on 32 vCPUs (AMD EPYC).", "r²SCAN+rVV10 single point of a capacitor with spin in VASP (229 atoms): 5,674 s on 32 vCPUs (AMD EPYC).", "TASK single point of a capacitor in VASP (229 atoms): 1,947 s on 32 vCPUs (AMD EPYC).", "r²SCAN+rVV10 band edges and Berry phase of a crystal that repeats the film's middle in VASP (4 atoms): 51 s on 32 vCPUs (AMD EPYC)."]}